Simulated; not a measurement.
{"formula": "Ca3Pd5In6", "space_group": "Pmmn", "property": "Bader charges", "method": {"name": "r²SCAN, with Bader's analysis of the density", "program": "our DFT code", "known_error": "In our tests on over 100 crystals, our DFT code's and VASP's mean charges of an element differed by 0.01 e in the median, and by about 0.3 e at most, in perchlorates, where our DFT code's match a calculation with all the electrons."}, "notes": ["Sites are numbered by element in the order of the structure's list, and are given only where an element's atoms differ by 0.05 e or more.", "A Bader charge is not an oxidation state: in a salt it's usually smaller, and in an alloy it also counts how the atoms share the space.", "Our own script averages the atoms' charges, and gives any maximum of the density on a bond between two like atoms of a non-metal or metalloid to those atoms.", "Electrons between the atoms, as in an electride, count as an atom's unless the density has a maximum there."], "structure": {"origin_choice": 2, "cell": {"a": 4.512, "b": 13.601, "c": 9.802}, "sites": [["Ca", "2a", 0.25, 0.25, 0.2249], ["Ca", "4e", 0.25, 0.5489, 0.2518], ["Pd", "2a", 0.25, 0.25, 0.7069], ["Pd", "4e", 0.25, 0.1365, 0.9513], ["Pd", "4e", 0.25, 0.5907, 0.6395], ["In", "2b", 0.25, 0.75, 0.1002], ["In", "2b", 0.25, 0.75, 0.4651], ["In", "4e", 0.25, 0.0954, 0.5164], ["In", "4e", 0.25, 0.5683, 0.9153]], "relaxed_in": "r²SCAN", "starting_structure": "a calculated one from the Alexandria database"}, "values": {"mean_charges_e": {"Ca": 1.4, "Pd": -0.99, "In": 0.12}, "charges_of_unlike_sites_e": {"Ca1": 1.45, "Ca2": 1.38, "Pd1": -0.78, "Pd2": -0.92, "Pd3": -1.17, "In1": 0.21, "In2": 0.19, "In3": 0.12, "In4": 0.05}, "mean_basin_volumes_Å3": {"Ca": 14.4, "Pd": 24.4, "In": 22.6}}, "ground_state": {"method": "r²SCAN", "program": "our DFT code", "energy_above_hull_meV_per_atom": 24, "magnetic_order": "none"}, "run_times": {"this_property": ["Our DFT code, r²SCAN single point with Bader charges (28 atoms, 144 k-points): 87 s on 16 vCPUs (Intel Xeon)."]}}